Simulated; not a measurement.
{"formula": "C10H7N3S2", "space_group": "P2_1/m", "property": "orbital make-up of the electronic states", "method": {"name": "r²SCAN+rVV10, with Löwdin's projections of the states", "program": "our DFT code", "known_error": "In our tests on 61 crystals, our DFT code and VASP agreed within 0.05 eV on a centre and 1 point on a share nine times in ten, but another choice of orbitals often changes a share by 10 to 60% of itself, and typically moves a centre by 0.1 eV, or by 0.3 for an early metal's d and 0.7 for a metal's p."}, "notes": ["Our DFT code projects the states on free atoms' orbitals, made orthogonal by Löwdin's method, and our own script averages over energy, so counts and shares are approximate.", "A shell's centre is the mean energy of the middle 80% of its filled states, over all its element's atoms, and its marks are the means around their 10% and 90% points. Its count includes its share of the bonds, so a formally empty shell has one too.", "What a shell has below the lowest energy that is counted, as in the 2s bands of N, O and F, is left out, so its count can be short.", "Energies are from the valence-band top, and states are counted down to −12 eV. A shell may have gaps between its marks, so its centre is a mean and needn't be a level. Weight in a distant band can pull a mark far out, and the centre too.", "The shares of the highest filled and the lowest empty state are means over any states that are degenerate with them. Those within 0.3 eV can differ, since a flatter band nearby can outweigh that state.", "The rest of the states lies in shells that aren't named, such as most elements' outer s, or in no orbital, as between the atoms.", "The remaining notes are on the crystal's structure and ground state.", "In a crystal of molecules, the gap in r²SCAN+rVV10 was typically 35 to 45% narrower than by G₀W₀ in our tests."], "values": {"filled_shells": {"C 2p": {"electrons_per_atom": 2.7, "centre_eV": -5.15, "lower_mark_eV": -9.7, "upper_mark_eV": -1.7}, "H 1s": {"electrons_per_atom": 0.7, "centre_eV": -5.66, "lower_mark_eV": -9.8, "upper_mark_eV": -3.4}, "N 2p": {"electrons_per_atom": 3.4, "centre_eV": -3.55, "lower_mark_eV": -8.2, "upper_mark_eV": -0.9}, "S 3p": {"electrons_per_atom": 3.8, "centre_eV": -3.34, "lower_mark_eV": -7.7, "upper_mark_eV": -0.5}}, "shares_within_0.3_eV_of_the_valence_band_top_percent": {"S 3p": 49, "N 2p": 24, "C 2p": 23, "H 1s": 2, "the rest": 2}, "shares_within_0.3_eV_of_the_conduction_band_bottom_percent": {"C 2p": 74, "N 2p": 16, "S 3p": 2, "the rest": 7}, "shares_of_the_highest_filled_state_percent": {"S 3p": 58, "C 2p": 21, "N 2p": 18, "H 1s": 1, "the rest": 2}, "shares_of_the_lowest_empty_state_percent": {"C 2p": 71, "N 2p": 17, "S 3p": 3, "the rest": 8}}, "structure": {"cell": {"a": 5.627, "b": 6.899, "c": 12.923, "beta": 98.4}, "sites": [["C", "2e", 0.0193, 0.25, 0.0696], ["C", "2e", 0.1927, 0.25, 0.9123], ["C", "2e", 0.2074, 0.25, 0.2761], ["C", "2e", 0.3388, 0.25, 0.8257], ["C", "2e", 0.6318, 0.25, 0.4138], ["C", "2e", 0.8495, 0.25, 0.4855], ["C", "4f", 0.3129, 0.0739, 0.3101], ["C", "4f", 0.4739, 0.5733, 0.621], ["H", "2e", 0.53, 0.25, 0.8547], ["H", "4f", 0.2284, 0.5605, 0.281], ["H", "4f", 0.2937, 0.1219, 0.7773], ["H", "4f", 0.3856, 0.0609, 0.5944], ["N", "2e", 0.0252, 0.25, 0.5445], ["N", "2e", 0.858, 0.25, 0.986], ["N", "2e", 0.9584, 0.25, 0.8965], ["S", "2e", 0.3127, 0.25, 0.0439], ["S", "2e", 0.9269, 0.25, 0.1928]], "relaxed_in": "r²SCAN+rVV10", "starting_structure": "a measured one from the Crystallography Open Database"}, "ground_state": {"method": "r²SCAN+rVV10", "program": "our DFT code", "energy_above_hull_meV_per_atom": 294, "magnetic_order": "none"}, "notes_on_the_results": {"notes": ["The remaining notes are on the crystal's structure and ground state.", "Its volume ends 5% smaller than in the measured structure from which it began. The calculation leaves out thermal and zero-point expansion."]}, "run_times": {"this_property": ["Our DFT code, r²SCAN+rVV10 single point with density of states (44 atoms, 60 k-points, 400-point k-mesh for the density of states): 63 s on 16 vCPUs (AMD EPYC)."]}}